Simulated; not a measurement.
{"formula": "AgRuF7", "space_group": "P2_1/c", "property": "vacancy", "of": {"defect": "Ru vacancy", "ends_as": "Ag on Ru's site, 5.0 Å from a vacancy of Ag", "charge": 0}, "method": {"name": "r²SCAN+rVV10 supercell, relaxed in a fixed cell", "program": "dft", "known_error": "In 25 pure metals the vacancy's energy was 0.3 eV from the measured one on average and up to 1.1 eV off, and five vacancies other than O's in compounds with a gap were 0.2 to 1.1 eV too low; no alloy or metallic compound was checked, and of magnetic compounds only two oxides, whose O vacancies were 0.3 and 0.9 eV too high."}, "notes": ["It is in an antiferromagnetic supercell of 72 atoms that repeats every 9.9 Å.", "In the compound the chemical potential of Ru is at most its element's, and wherever it is lower, the vacancy costs less by as much.", "Only the neutral defect was calculated, though in a crystal with a gap a charged one may cost less.", "The remaining notes are on the crystal's structure and ground state.", "A non-collinear magnetic order, of which none was calculated, may be lower.", "Without a U, the gap in r²SCAN+rVV10 of a compound with moments on an open d shell can be several times too narrow.", "r²SCAN+rVV10 can choose the wrong magnetic order, or give one to a crystal that really has none."], "caution": "Some of these results are doubtful; see the notes after them.", "structure": {"cell": {"a": 8.362, "b": 5.349, "c": 11.865, "beta": 112.99}, "sites": [["Ag", "4e", 0.1552, 0.1882, 0.2215], ["Ru", "4e", 0.2868, 0.6943, 0.0563], ["F", "4e", 0.0251, 0.6212, 0.7349], ["F", "4e", 0.0486, 0.7438, 0.4973], ["F", "4e", 0.2741, 0.5267, 0.1957], ["F", "4e", 0.2443, 0.1023, 0.4713], ["F", "4e", 0.3238, -0.0036, 0.1491], ["F", "4e", 0.3053, 0.6311, 0.4294], ["F", "4e", 0.4761, 0.1359, 0.3781]], "relaxed_in": "r²SCAN+rVV10", "starting_structure": "a measured one from the Crystallography Open Database"}, "values": {"formation_energy_with_its_atom_put_in_its_element_eV": 10.68, "the_same_with_no_atom_moved_eV": 15.35, "element_as": "hcp Ru (space group P6_3/mmc)", "change_of_net_moment_muB": null}, "ground_state": {"method": "r²SCAN+rVV10", "program": "dft", "energy_above_hull_meV_per_atom": 0, "magnetic_order": "antiferromagnetic"}, "notes_on_the_results": {"notes": ["Relaxing moves the nearest atoms: 6 F by between 0.01 Å inwards and 0.14 Å outwards. One Ag atom moves into the empty site and leaves its own, so the defect is an antisite, 5.0 Å from a vacancy of Ag. The distances that shorten by 0.4 Å or more, to under 3.6 Å, are 1 Ag–F from 3.29 to 1.88 Å, 1 Ag–F from 5.61 to 1.92 Å, 1 Ag–F from 4.76 to 1.92 Å, 1 Ag–F from 5.81 to 1.93 Å, 1 Ag–F from 5.00 to 1.95 Å, 1 Ag–F from 6.78 to 1.96 Å and 1 more, which may include new bonds.", "The crystal's gap in r²SCAN+rVV10 is 0.84 eV, and the vacancy leaves 6.0 empty states in it, about 0.5 eV above the valence band, and 1.0 holes in the valence band or near it. With those carriers in the bands, its moment is unsure.", "Many real oxides, nitrides and halides trap a hole on one or two anions beside a cation's vacancy, and a functional without exact exchange tends to spread it. So such a vacancy's empty levels may lie much deeper in the gap, and nothing here shows that it is a shallow acceptor.", "A learned potential (PET-OMat) gave DFT its first guess. It also pushed the atoms around this vacancy to look for other minima, and the lowest that it reached in that way led DFT to a higher form. Ten further starting structures for DFT had a new bond or two between the vacancy's anions, or one anion moved into the empty site. Those gave no clearly lower form. The potential also relaxed nearby atoms of other elements into the empty site. Only its lowest result was a further starting structure for DFT, with one Ag moved in from 4.9 Å away, though the nearest Ag lies at 3.7 Å. That led to the lowest form. No run began with a new bond between the anions around the site that the Ag left, which might lower the form with the moved Ag. A form with the site still empty could persist behind a barrier, which wasn't calculated. Such a search can miss a still lower form. Also relaxed: the same site from a pushed guess, 0.72 eV higher (its largest move is Ag's 1.53 Å and its shortest new contact is F–F at 1.40 Å); the same site from a starting structure with bonded anions, 1.45 eV higher (its largest move is F's 0.96 Å, its shortest new contact is F–F at 1.40 Å and its highest filled level lies about 0.4 eV above the valence band); the same site from a starting structure with bonded anions, 1.87 eV higher (its largest move is F's 1.02 Å, its shortest new contact is F–F at 1.40 Å and its highest filled level lies about 0.4 eV above the valence band); the same site from a starting structure with bonded anions, 2.12 eV higher; the same site from a starting structure with an anion in the empty site, 2.14 eV higher; the same site from a starting structure with an anion in the empty site, 2.28 eV higher; the same site from the undistorted crystal, 2.60 eV higher; the same site from a starting structure with bonded anions, 2.81 eV higher; the same site from a starting structure with an anion in the empty site, 2.86 eV higher; the same site from a starting structure with bonded anions, 3.09 eV higher; the same site from a starting structure with bonded anions, 3.30 eV higher; the same site from a starting structure with an anion in the empty site, 3.50 eV higher. Part of that comparison is only on the relaxation's coarser k-points.", "The remaining notes are on the crystal's structure and ground state.", "Its volume ends 6% smaller than in the measured structure from which it began. The calculation leaves out thermal and zero-point expansion.", "The ground state leaves out spin–orbit coupling, which is strong on Ru, and can change or remove the moments, and with them the order and any gap."]}, "run_times": {"this_property": ["The learned potential PET-OMat, relaxations of a supercell with a vacancy (71 atoms, 1 defect position): 2.1 min on 16 vCPUs (AMD EPYC).", "r²SCAN+rVV10 relaxation in a fixed cell, 12 runs (71 atoms, 15 k-points, spin-polarised): from 3.6 min (11 steps) to 9.6 min (23 steps) on 16 vCPUs (AMD EPYC), summing to 73 min.", "r²SCAN+rVV10 single point, 12 runs (spin-polarised): from 29 s (36 atoms, 30 k-points) to 3.1 min (71 atoms, 48 k-points) on 16 vCPUs (AMD EPYC), summing to 17 min.", "r²SCAN+rVV10 relaxation in a fixed cell, 2 runs (15 k-points, spin-polarised): 2.9 min (72 atoms, 6 steps) and 7.6 min (71 atoms, 8 steps) on 16 vCPUs (Intel Xeon).", "r²SCAN+rVV10 single point, 3 runs (71 atoms, spin-polarised): from 3.6 min (15 k-points) to 9.8 min (48 k-points) on 16 vCPUs (Intel Xeon), summing to 17 min.", "Together these used 32 vCPU-hours.", "Its runs, timed or not, include those on the perfect crystal, but not any shared ones behind its element's energy.", "Besides those, the learned potential PET-OMat, relaxations with an atom of another element moved into the empty site: 9 min on 16 vCPUs (AMD EPYC), for 64 vacancies at once."]}}